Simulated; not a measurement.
{"formula": "Na5PuO6", "space_group": "C2/m", "property": "phonon spectrum", "method": {"name": "harmonic phonons by finite displacements in r²SCAN", "program": "The DFT code for the forces and phonopy 4.13 for the interpolation, with our own scripts for the force constants and sums", "known_error": "In our tests of r²SCAN on magnetic insulators, mostly with a U, the highest optical frequency at Γ, without any longitudinal shift, was typically 1% from the measured one and at worst 35% (17 crystals), and the entropy, which lacks the spins' part, up to 22% too low (4)."}, "notes": ["The force constants are from frozen waves at 6 distinct wavevectors, on a superlattice that is at least 11 Å across.", "The LO–TO splitting is from Born charges and ε∞ found by perturbation theory with PBEsol+U, on the crystal as relaxed in PBEsol+U, with a U of 4 eV on Pu, so the longitudinal modes and the highest frequency are less sure than the rest.", "The sums over the modes are given whether or not the crystal survives to each temperature, and leave out anharmonicity, thermal expansion and the spins' part.", "An instability between the calculated wavevectors could be missed, as could a weak one to a uniform strain.", "The Debye temperature is that of a Debye spectrum with the same mean frequency, and can lie far from the usual one, which rests on the sound waves.", "The dispersion's lines are in the reciprocal axes of the conventional cell, and run from Γ up to the wave that doubles the primitive cell. A point with * is interpolated, which is least sure for the lowest branches, and can make a real mode imaginary. At ζ = 0 the longitudinal modes have their shift for that direction.", "Wavevectors q are in the reciprocal axes of the conventional cell. After ≡ comes the shortest equivalent one.", "The vibrations are calculated without spin–orbit coupling, which can shift them with such heavy atoms.", "We haven't tested the vibrations of any compound of Np, Pu, Am or Cm against measurement.", "The remaining notes are on the crystal's structure and ground state.", "A partly filled 5f shell has several states in r²SCAN, and a calculation can end in one that is up to 0.1 eV per atom above the lowest, with another gap and another ranking of the magnetic orders.", "r²SCAN puts the filled 5f levels of plutonium too high and the empty ones too low, so the real gap may be much wider than r²SCAN's, as it was by 1.5 to 2 eV in our tests of three dioxides.", "With spin–orbit coupling a gap in r²SCAN is usually too narrow, so it needn't be nearer the real one than the gap without.", "r²SCAN can choose the wrong magnetic order, or give one to a crystal that really has none."], "caution": "The crystal's structure or ground state is in some doubt; see the notes after the results.", "values": {"has_imaginary_modes": false, "highest_frequency_cm-1": 671, "optical_frequencies_at_gamma_cm-1": [59, 143, 158, 162, 184, 188, 208, 222, 224, 224, 232, 243, 245, 250, 263, 265, 278, 279, 328, 335, 352, 357, 370, 371, 373, 386, 405, 411, 433, 510, 518, 573, 663], "frequencies_at_zone_boundary_cm-1": {"q = (1, 0, 0) ≡ (0, 1, 0)": [54, 69, 79, 109, 131, 146, 162, 164, 199, 201, 210, 216, 226, 228, 232, 239, 256, 260, 272, 274, 283, 329, 339, 349, 367, 370, 374, 377, 386, 402, 403, 478, 519, 574, 616, 664], "q = (1/2, 1/2, 1/2)": [56, 85, 95, 121, 122, 151, 152, 174, 176, 190, 202, 209, 212, 225, 243, 246, 254, 262, 264, 279, 283, 337, 339, 352, 361, 370, 372, 374, 384, 385, 422, 509, 526, 552, 621, 667], "q = (0, 0, 1/2)": [59, 61, 68, 106, 128, 151, 175, 176, 181, 210, 210, 217, 228, 232, 241, 247, 256, 256, 271, 275, 301, 329, 335, 350, 356, 360, 374, 375, 380, 416, 421, 441, 510, 543, 649, 665], "q = (1/2, 1/2, 0)": [62, 72, 84, 114, 137, 155, 157, 179, 184, 189, 199, 211, 219, 231, 239, 253, 254, 261, 267, 286, 299, 328, 339, 346, 355, 369, 373, 375, 378, 390, 447, 491, 512, 548, 626, 665], "q = (1, 0, 1/2) ≡ (0, 1, 1/2)": [67, 89, 108, 111, 135, 151, 152, 167, 177, 195, 207, 210, 217, 228, 232, 235, 245, 252, 267, 297, 300, 335, 339, 346, 364, 365, 370, 375, 375, 392, 471, 515, 527, 545, 597, 665]}, "dispersion_cm-1": {"(ζ, 0, 0)": {"ζ = 0": [0, 0, 0, 78, 152, 158, 162, 184, 188, 208, 222, 224, 231, 232, 243, 245, 251, 263, 265, 278, 290, 328, 335, 352, 360, 371, 373, 385, 386, 405, 411, 433, 510, 561, 638, 663], "ζ = 1/2*": [59, 76, 81, 112, 139, 153, 166, 177, 178, 193, 196, 211, 225, 230, 240, 250, 255, 257, 272, 286, 297, 327, 341, 344, 356, 361, 369, 381, 382, 401, 446, 457, 539, 547, 624, 665], "ζ = 1": [54, 69, 79, 109, 131, 146, 162, 164, 199, 201, 210, 216, 226, 228, 232, 239, 256, 260, 272, 274, 283, 329, 339, 349, 367, 370, 374, 377, 386, 402, 403, 478, 519, 574, 616, 664]}, "(0, ζ, 0)": {"ζ = 0": [0, 0, 0, 59, 143, 162, 175, 184, 188, 208, 222, 224, 224, 232, 243, 250, 263, 265, 265, 278, 279, 328, 335, 352, 357, 370, 373, 386, 386, 405, 411, 433, 518, 573, 621, 663], "ζ = 1/2*": [37, 48, 58, 76, 139, 162, 174, 176, 185, 198, 218, 222, 225, 230, 241, 242, 261, 265, 267, 270, 283, 329, 338, 348, 360, 368, 378, 379, 391, 402, 402, 458, 523, 571, 618, 664], "ζ = 1": [54, 69, 79, 109, 131, 146, 162, 164, 199, 201, 210, 216, 226, 228, 232, 239, 256, 260, 272, 274, 283, 329, 339, 349, 367, 370, 374, 377, 386, 402, 403, 478, 519, 574, 616, 664]}, "(0, 0, ζ)": {"ζ = 0": [0, 0, 0, 68, 158, 160, 162, 184, 188, 208, 222, 224, 225, 232, 243, 245, 257, 263, 265, 278, 297, 328, 335, 352, 362, 371, 373, 386, 390, 405, 411, 433, 510, 539, 645, 663], "ζ = 1/4*": [38, 42, 65, 74, 144, 154, 171, 182, 185, 204, 216, 221, 228, 233, 238, 249, 258, 262, 267, 286, 286, 332, 335, 347, 358, 365, 374, 375, 387, 414, 425, 431, 510, 541, 647, 664], "ζ = 1/2": [59, 61, 68, 106, 128, 151, 175, 176, 181, 210, 210, 217, 228, 232, 241, 247, 256, 256, 271, 275, 301, 329, 335, 350, 356, 360, 374, 375, 380, 416, 421, 441, 510, 543, 649, 665]}}, "density_of_states": {"bin_width_cm-1": 40, "percent_of_modes": [0, 5, 5, 7, 10, 14, 13, 4, 11, 13, 3, 3, 1, 4, 2, 2, 3]}, "mean_frequency_cm-1": 294, "mean_frequency_by_element_cm-1": {"Na": 209, "Pu": 174, "O": 384}, "debye_temperature_of_the_mean_frequency_K": 563, "widest_gap_cm-1": 25, "branch_groups": [{"branches": 21, "range_cm-1": [0, 301], "kinetic_energy_percent": {"Na": 68, "O": 20, "Pu": 12}}, {"branches": 15, "range_cm-1": [326, 671], "kinetic_energy_percent": {"O": 91}}], "zero_point_energy_meV_per_atom": 54.6, "vibrational_free_energy_meV_per_atom": {"50 K": 54, "100 K": 53, "200 K": 42, "298 K": 23, "600 K": -74, "1000 K": -259}, "vibrational_entropy_J_per_K_mol_atoms": {"50 K": 1.5, "100 K": 5.5, "200 K": 14.7, "298 K": 22.3, "600 K": 38.0, "1000 K": 50.4}, "isochoric_heat_capacity_J_per_K_mol_atoms": {"50 K": 3.1, "100 K": 9.2, "200 K": 17.3, "298 K": 20.7, "600 K": 23.7, "1000 K": 24.5}, "isochoric_specific_heat_at_298_K_J_per_g_K": 0.546, "mean_on_site_force_constant_N_per_m": {"Na": 66, "Pu": 822, "O": 156}, "rms_displacement_along_one_axis_at_298_K_Å": {"Na": 0.123, "Pu": 0.067, "O": 0.09}, "rms_displacement_along_one_axis_at_0_K_Å": {"Na": 0.065, "Pu": 0.027, "O": 0.058}, "rms_displacement_by_axis_at_298_K_Å": {"Na": {"a": 0.138, "b": 0.104, "c": 0.138}, "Pu": {"a": 0.067, "b": 0.065, "c": 0.07}, "O": {"a": 0.091, "b": 0.089, "c": 0.093}}}, "structure": {"cell": {"a": 5.769, "b": 9.918, "c": 5.698, "beta": 110.42}, "sites": [["Na", "2a", 0, 0, 0], ["Na", "4g", 0, 0.3249, 0], ["Na", "4h", 0, 0.1669, 0.5], ["Pu", "2d", 0, 0.5, 0.5], ["O", "4i", 0.2898, 0, 0.7108], ["O", "8j", 0.218, 0.3556, 0.7234]], "relaxed_in": "r²SCAN", "starting_structure": "a calculated one from the Open Quantum Materials Database"}, "ground_state": {"method": "r²SCAN", "program": "dft", "energy_above_hull_meV_per_atom": 0, "magnetic_order": "ferromagnetic", "kind_of_order_is_decided_in_this_method": false}, "notes_on_the_results": {"notes": ["The optical frequencies at Γ are without the shift of the longitudinal modes, which takes none above the highest.", "The zone's boundary is listed only where a wave doubles the cell. The softest mode there has 70% of its kinetic energy on Na and 22% on Pu. Na moves furthest.", "The forces are those of its calculated ferromagnetic order at 0 K.", "The remaining notes are on the crystal's structure and ground state.", "The ground state's moments on plutonium are the spins alone, without the orbital moments that spin–orbit coupling brings. The real moments on plutonium, and their order, may be quite different, or they may vanish.", "The magnetic order is undecided, since the lowest states are too close to rank with confidence.", "The gap depends on the order: in r²SCAN and on the same k-points, another state, with opposed spins and no net moment, has a gap that is 0.07 eV wider."]}, "run_times": {"this_property": ["r²SCAN single point, 99 runs (spin-polarised): from 22 s (12 atoms, 192 k-points) to 1.8 min (24 atoms, 96 k-points) on 16 vCPUs (AMD EPYC), summing to 2.2 h.", "PBEsol+U single point, 4 runs (12 atoms, spin-polarised): from 6 s (36 k-points, light settings) to 16 s (4×4×4 k-mesh) on 4 vCPUs (AMD EPYC), summing to 44 s.", "PBEsol+U single point (12 atoms, 294 k-points, spin-polarised): 16 s on 16 vCPUs (AMD EPYC).", "PBEsol+U search for the lowest filling of the orbitals, 2 runs (12 atoms, 3×3×3 k-mesh, spin-polarised, light settings): 4 to 63 s each on 4 vCPUs (AMD EPYC).", "PBEsol+U relaxation (12 atoms, 4×4×4 k-mesh, spin-polarised, 5 steps): 25 s on 16 vCPUs (AMD EPYC).", "PBEsol+U single point with band energies, 2 runs (12 atoms, 294 k-points, spin-polarised): 16 s (bands at 30 k-points) and 20 s (bands at 148 k-points) on 16 vCPUs (AMD EPYC).", "PBEsol+U DFPT permittivity and Born charges with their ground state (12 atoms, 96 k-points, 192-point k-mesh for the field's response in a reduced basis, 576-point k-mesh for the sum of the electric susceptibility, spin-polarised): 2.9 min on 16 vCPUs (AMD EPYC).", "phonopy, phonon spectrum and thermal properties from given force constants (12 atoms): 4 s on 4 vCPUs (AMD EPYC).", "phonopy, phonon density of states from given force constants (12 atoms): 3 s on 4 vCPUs (AMD EPYC).", "phonopy, phonon dispersion from given force constants (12 atoms): 2 s on 4 vCPUs (AMD EPYC).", "Together these used 36 vCPU-hours."]}}